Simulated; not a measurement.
{"formula": "TmMnGe", "space_group": "P-62m", "property": "phonon-limited electrical resistivity", "method": {"name": "An attempt at harmonic phonons and their coupling to each spin's electrons by linear response in PBEsol, without spin–orbit coupling, and then at the Boltzmann equation with the spins held as they came out, whose result our own script scales to the converged plasma energies", "program": "our DFT code"}, "notes": ["Magnons and disorder of the spins are left out. They add to the resistivity and mix the two spins' currents, the more so the nearer the ordering temperature is, which isn't calculated here. The 4f electrons of Tm are held in the core, so their moments neither scatter the carriers here nor count in telling which spin is the majority.", "These numbers are for spins that are held in order, which can itself make directions differ. If the real crystal orders only below 300 K, or not at all, then at 300 K its current isn't polarised, and any disordered moments may scatter more than the phonons do.", "It's in PBEsol since we don't run r²SCAN's linear response on magnets.", "The remaining notes are on the crystal's structure and ground state.", "A real form can lie above another if it is made at high pressure or temperature. DFT can also misrank two forms, as r²SCAN puts rutile above anatase, and hcp Co above bcc.", "Tm is calculated as trivalent, with its 4f electrons held in the core, so their moment and levels are left out. Its PAW file is pslibrary's, regenerated with an added f projector that was set by agreement with VASP.", "r²SCAN can give a metal moments that are too large, or that the real one lacks, and can choose the wrong order.", "r²SCAN's large moments on Mn made several metals' volumes over 5% too large in our tests."], "caution": "Some of these results are doubtful; see the notes after them.", "structure": {"cell": {"a": 6.958, "c": 4.096}, "sites": [["Tm", "3f", 0.416, 0, 0], ["Mn", "3g", 0.7626, 0, 0.5], ["Ge", "1a", 0, 0, 0], ["Ge", "2d", "1/3", "2/3", 0.5]], "relaxed_in": "r²SCAN", "starting_structure": "a measured one from the Crystallography Open Database"}, "values": {"resistivity_300K_microohm_cm": null}, "ground_state": {"method": "r²SCAN", "program": "our DFT code", "energy_above_hull_meV_per_atom": 13, "magnetic_order_without_4f_moments": "antiferromagnetic"}, "notes_on_the_results": {"notes": ["No value is given. It is a semimetal or a poor metal, with a plasma energy of 1.27 eV and 1.28 states per eV per atom in PBEsol for both spins together, whose few or slow carriers depend too much on the functional and the mesh.", "Its electrons' mean free path would be only a few atomic spacings, where the Boltzmann equation fails. The run's numbers follow all the same. They may be far off.", "Our DFT code relaxed the crystal again in PBEsol, starting from the ground state's magnetic order, where its volume is 7.7% smaller and its cell's proportions change by 3%. The moments within its atoms' spheres are 28% below the ground state's. Linear response gave its harmonic phonons and their coupling to each spin's electrons, on a mesh that stands for a supercell 12 Å wide.", "With the spins held as they came out, the Boltzmann equation gives a perfect crystal 447 μΩ cm from phonons at 300 K, as the inverse of its mean conductivity. Its principal values are 185, 1227 and 1971. The mean free path, weighted by the current, comes out at 1.06 nm, far over the 0.351 that λ_tr and the carriers' speeds give, so it isn't among the values. A few carriers with next to nowhere to scatter to probably swamp its mean, and may make the resistivity too low. The main carriers' path is so short that a real crystal's resistivity would begin to saturate.", "Carriers, in PBEsol: those of each spin have a plasma energy of 0.90 eV and 0.64 states per eV per atom, with λ = 1.28 and λ_tr = 1.11. λ_tr counts each collision by how much it turns the current.", "The two spins conduct alike along every direction, so the current isn't polarised.", "By Drude's formula, the resistivity is scaled from the plasma energies on the Fermi surface's mesh to the converged ones. On half as many points along each axis of that mesh, it differs by up to 15%. For a spin that carries much of the current, the density of states on the mesh for the Fermi surface is 5% above the converged one, so λ is probably about as much too high. The phonons' own mesh wasn't refined. At q = (0, 0, 0.5), q = (0, 0.25, 0), q = (0, 0.25, 0.5), q = (0.5, −0.25, 0.5), q = (0.5, −0.5, 0) and q = (0.5, −0.5, 0.5) in the reciprocal axes of the cell that is given, where a distortion would double the magnetic cell, the phonons are merely interpolated, so an instability there could be missed.", "The remaining notes are on the crystal's structure and ground state.", "The crystal lies 13 meV per atom above another structure of this formula, a measured one (COD 1533959) in space group Pnma.", "In its magnetic order, a distortion strains the crystal by up to 1.4% and shifts atoms by up to 0.04 Å, which is averaged out in the structure that is given."], "on_the_method": {"known_error": "It leaves out magnons and disorder of the spins, and in our tests it gave 0.24 to 0.79 times the measured resistivities of seven magnets that are ordered at 300 K, and Fe's current a polarisation of 21%, against 77% measured in a film (arXiv:2412.20531), but no crystal in those tests has 4f moments. Those runs had passed the checks that this one failed."}}, "run_times": {"this_property": ["Our DFT code, PBEsol single point (18 atoms, 30 k-points, spin-polarised): 27 s on 4 vCPUs (AMD EPYC).", "Our DFT code, PBEsol single point (18 atoms, 270 k-points, spin-polarised): 40 s on 16 vCPUs (AMD EPYC).", "Our DFT code, PBEsol relaxation (18 atoms, 135 k-points, spin-polarised, 10 steps): 8.8 min on 16 vCPUs (Intel Xeon).", "Our DFT code, PBEsol DFPT electron–phonon coupling with its ground state and Boltzmann resistivity (18 atoms, 162 k-points, 6-point q-mesh, 3,072-point fine k- and q-mesh, spin-polarised): 10 h on 60 vCPUs (Intel Xeon).", "Together these used 601 vCPU-hours."]}}